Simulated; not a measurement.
{"formula": "Ag2Ta4O11", "space_group": "R-3c", "property": "point defect", "of": {"defect": "Cl on O's site", "site": ["O", "36f", 0.0347, 0.2768, 0.531]}, "method": {"name": "r²SCAN supercell at one k-point, searched from several starting structures in PBEsol, relaxed in VASP, given its energies by single points in our DFT code, corrected for its size, and set against HSE06's band edges", "program": "VASP 6.6.1 for the supercells' structures, with our DFT code for their energies, our DFT code for the band edges and the permittivity, and pydefect 0.10.1 for the correction", "known_error": "Twenty donors' levels were 0.15 eV from measured ones on average, but the seven deeper than 0.1 eV were 0.4 off and the worst 1.4; formation energies were 0.5 eV off for Schottky and Frenkel pairs, nearly all in halides, and a like calculation of neutral oxygen vacancies was 0.8 eV off. All those tests but the oxygen vacancies' had VASP's energies for the supercells, and not our DFT code's. The cells weren't relaxed again in our DFT code, which would usually change the energies only slightly."}, "notes": ["Charges from +1 to −1 were calculated, in a supercell of 102 atoms whose images lie 10.8 Å apart. There, at one mean-value k-point, away from Γ, VASP relaxed twelve defect structures with PBEsol, and then, with r²SCAN, the best at each charge that the defect held. A relaxation stops, often at its first step in the second functional, once it is predicted to gain under 4 meV more in the first or 8 meV in the second, and that gain is counted. One that runs out of steps may have up to 50 meV left. The size correction (after Kumagai and Oba) uses a static permittivity of 59 to 107 by axis. Of three sites it is on the one that is lowest at a charge of +1, by 1.58 and 2.59 eV in PBEsol. Its other charges were started only there, and on another site its levels may differ.", "Only the nearest neighbours are listed, so longer bonds may be left out. In such a compound of Ta, HSE06's gap may be too wide as well as too narrow, and the levels' depths err with it. The edges' error also passes into the formation energies of charged states, and of those with a shallow or localised carrier.", "The remaining notes are on the crystal's structure and ground state.", "r²SCAN puts Cu's and Ag's filled d levels too high, so such a compound's gap is typically 0.8 to 1.5 eV too narrow, and can close."], "caution": "Some of these results are doubtful; see the notes after them.", "structure": {"cell": {"a": 6.213, "c": 36.957}, "sites": [["Ag", "12c", 0, 0, 0.1707], ["Ta", "6b", 0, 0, 0], ["Ta", "18e", 0.3635, 0, 0.25], ["O", "12c", 0, 0, 0.0932], ["O", "18e", 0.752, 0, 0.25], ["O", "36f", 0.0347, 0.2768, 0.531]], "relaxed_in": "r²SCAN", "starting_structure": "a calculated one from the Materials Project"}, "values": {"host_band_gap_eV": 4.13, "stable_charges": [1, 0], "further_charges_may_be_stable": true, "transition_levels": [{"charges": "+1/0", "above_valence_band_eV": null, "below_conduction_band_eV": null}], "formation_energy_with_fermi_level_at_valence_band_top_eV": {"+1": -0.4, "0": null}, "formation_energy_with_fermi_level_in_mid_gap_eV": 1.67, "growth_for_these_energies": {"chemical_potentials_from_elements_at_0_K_eV": {"Cl": -1.28, "O": -0.91}, "in_equilibrium_with": ["elemental Ag", "solid Ta₂O₅ (structure by analogy)", "solid AgCl from the Materials Project"]}, "unpaired_electrons": {"+1": 0, "0": 1}}, "ground_state": {"method": "r²SCAN", "program": "our DFT code", "energy_above_hull_meV_per_atom": 0, "magnetic_order": "none"}, "notes_on_the_results": {"notes": ["Aligned by the mean electrostatic potential, HSE06's valence-band top lies 0.83 eV below r²SCAN's, and its conduction-band bottom 0.47 eV above r²SCAN's, whose gap is 2.83 eV with the supercell's settings. These values leave out spin–orbit coupling, which narrows the ground state's gap by 0.04 eV. Unless it is said below, a deep level stays put while those edges move, so its depth changes by that edge's shift.", "The formation energies and levels are from single points in our DFT code with r²SCAN, at the same k-point, on the structures that VASP relaxed: the perfect cell's and the defect's at a charge of +1, and also as the trapped electron distorts it. The elements' energies are our DFT code's too, as the chemical potentials are. The structures, the spins and the orbitals that decide which states count are VASP's. So are r²SCAN's own gap and band edges above.", "It isn't known whether the defect can turn negative.", "At a charge of +1, it has 2 Ag at 2.55 Å, 2 Ta at 2.56 to 2.61 Å and 5 O at 2.81 to 3.08 Å, where O had 2 Ta at 1.98 Å, 2 Ag at 2.55 to 2.67 Å and 5 O at 2.70 to 3.05 Å, and lies 0.6 Å off the site. At a charge of 0 the defect has the localised electron. 52% of its orbital is on one Ta, with 14% in all on two more Ta nearby. The first Ta's 6 bonds to O, of 1.84 to 2.34 Å, change by between −0.01 and +0.14 Å, and its bond to Cl, of 2.56 Å, shortens by 0.02 Å.", "By these energies the crystal can't form from O₂ at 1000 K and 1 bar (−1.10 eV for O), so the growth that needs the least of that gas is taken, whether or not it is the best.", "At a charge of −1 the extra electrons spread widely from each of the search's usual starting structures that settled in PBEsol, whose conduction band lies too low. So four distorted starting structures were relaxed again at a k-point where that band lies 0.17 eV higher. None gave a settled structure with those electrons localised in the gap. A DX centre isn't ruled out.", "These further numbers aren't settled. The distortion that traps the electron costs 0.57 eV, so that its light would peak at 3.48 eV.", "At a charge of 0 the electron is loosely trapped. In our tests such ones came out up to 1.1 eV deeper than in HSE06, so that charge's energy and levels aren't settled.", "These numbers aren't settled, and are only for information. With the Fermi level at the valence-band top, the formation energy came out at 3.65 eV at a charge of 0. A localised carrier's energy is from an orbital of the distorted cell without it, and moves with its band edge from r²SCAN to HSE06. Counted from the valence-band top, the runs put the level (+1/0) at 4.04 eV.", "With the Fermi level less than 0.40 eV above the valence-band top its energy is below zero, so it would form until it had pushed the Fermi level back. The supercell's shape and volume were held, and the strain around this Cl reaches its images, so the formation energies may be too high or too low."]}, "run_times": {"this_property": ["Our DFT code, r²SCAN single point (34 atoms, 32 k-points): 22 s on 4 vCPUs (Intel Xeon Platinum 8259CL).", "Our DFT code, HSE06 single point with band energies (34 atoms, 32 k-points, bands at 2 k-points): 96 s on 16 vCPUs (AMD EPYC).", "Our DFT code, r²SCAN single point with band energies (34 atoms, 50 k-points, bands at 4 k-points): 31 s on 4 vCPUs (Intel Xeon Platinum 8124M).", "Our DFT code, r²SCAN DFPT Γ-point phonons, permittivity and Born charges with their ground state (34 atoms, 49 k-points, further k-points of its own for the field's response): 2.8 min on 16 vCPUs (AMD EPYC).", "pydefect, finite-size charge corrections, 16 runs: 2 to 5 s each on 4 vCPUs (AMD EPYC), summing to 37 s.", "Our DFT code, r²SCAN single point, 3 runs (102 atoms, 1 k-point): from 20 s to 4.8 min (charged cell) on 4 vCPUs (Intel Xeon), summing to 6.0 min.", "Our DFT code, r²SCAN single point with band energies (34 atoms, 50 k-points, bands at 13 k-points): 3.7 min on 4 vCPUs (Intel Xeon).", "Its runs, timed or not, include those on the perfect crystal, and any on an element, but not those behind its hull of competing phases."]}}